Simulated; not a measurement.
{"formula": "La2Ru2Al", "space_group": "Immm", "property": "Mössbauer parameters", "of": {"nucleus": "99Ru"}, "method": {"name": "r²SCAN", "program": "dft", "known_error": "In our tests its isomer shifts missed 11 measured ones by 0.06 mm/s on average, of a range of 1.9."}, "notes": ["The parameters are for atoms at rest. Velocities are for the γ ray of 89.4 keV. The coupling is eQVzz, for the excited level's tabulated quadrupole moment Q of +231 mb (Stone, IAEA, INDC(NDS)-0833, 2021).", "The isomer shift is against Ru metal, from the density at the nucleus by a straight line that is fitted to the measured shifts of 11 sites. Four of those are complex ions, which we calculated in salts of our own choice. We haven't compared this nucleus's calculated couplings with measured ones."], "structure": {"cell": {"a": 4, "b": 6.147, "c": 8.923}, "sites": [["La", "4i", 0, 0, 0.3034], ["Ru", "4g", 0, 0.2527, 0], ["Al", "2b", 0, 0.5, 0.5]], "relaxed_in": "r²SCAN", "starting_structure": "a calculated one from the Alexandria database"}, "values": {"sites": {"Ru": {"isomer_shift_mm_per_s": -0.04, "quadrupole_coupling_mm_per_s": -1.0, "Vzz_1e21_V_per_m2": -12.9, "asymmetry": 0.55, "Vzz_axis": "along b"}}}, "ground_state": {"method": "r²SCAN", "program": "dft", "energy_above_hull_meV_per_atom": 76, "magnetic_order": "none"}, "notes_on_the_results": {"notes": ["By Löwdin's projections, Ru's d orbitals hold 7.58 electrons, and dxy + dx²−y² − (dxz + dyz)/2 − dz² is +0.09, with z along the axis of Vzz. These counts move charge from anions to cations, so they compare only between sites with like neighbours, and to about 0.03 electron. A positive imbalance makes Vzz more positive, but uneven p orbitals, which aren't counted, often outweigh it.", "The remaining notes are on the crystal's structure and ground state.", "Another structure of this formula, one built by analogy with a form of Ce₂Ru₂Al, in space group Cmce, lies 46 meV per atom below the crystal."]}, "run_times": {"this_property": ["r²SCAN single point with electric field gradients (5 atoms, 3,600 k-points): 11 s on 16 vCPUs (Intel Xeon).", "r²SCAN single point with electric field gradients (5 atoms, 1,728 k-points): 15 s on 4 vCPUs (AMD EPYC).", "r²SCAN single point (5 atoms, 864 k-points): 11 s on 4 vCPUs (AMD EPYC).", "Together these used 4.7 vCPU-minutes."]}}